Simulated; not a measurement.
{"formula": "ZnSc2O4", "space_group": "Fd-3m", "property": "surface energy and band edges", "of": {"face": "(3 1 1)", "termination": "half a plane of Sc, with 3 O at 0.60 Å beneath it as cut"}, "method": {"name": "r²SCAN on a slab", "program": "dft"}, "notes": ["The cut leaves half of one plane on each side, and a face that ends in a whole plane can have very different values.", "The cut breaks 14.3 Sc–O (2.11 Å) and 3.2 Zn–O (2.02 Å) bonds per nm², for the two new faces together.", "The slab is bare and stoichiometric. A learned potential (PET-OMat) chose its cut and starting positions, from which r²SCAN relaxed it, with its middle held.", "The remaining notes are on the crystal's structure and ground state.", "The gap in r²SCAN is typically 20 to 30% too narrow, by our tests."], "caution": "Some of these results are doubtful; see the notes after them.", "structure": {"origin_choice": 2, "cell": {"a": 8.727}, "sites": [["Zn", "8a", 0.125, 0.125, 0.125], ["Sc", "16d", 0.5, 0.5, 0.5], ["O", "32e", 0.2587, 0.2587, 0.2587]], "relaxed_in": "r²SCAN", "starting_structure": "a calculated one from the Open Quantum Materials Database", "slab": {"atoms": 168, "thickness_A": 15.8, "surface_cell": {"a": 10.69, "b": 12.34, "gamma": 73.2}}}, "values": {"surface_energy_J_per_m2": null, "ionisation_energy_eV": null, "electron_affinity_eV": null}, "ground_state": {"method": "r²SCAN", "program": "dft", "energy_above_hull_meV_per_atom": 41, "magnetic_order": "none"}, "notes_on_the_results": {"notes": ["More than 3.5 Å below the face, neighbouring atoms move 0.5 Å against each other as the slab relaxes, so it may no longer be a piece of this crystal. So its figures are unreliable, and none is given as a value."], "on_the_method": {"known_error": "None applies, since it gives no value."}}, "run_times": {"this_property": ["The learned potential PET-OMat, first guess at the structure, which DFT may not use (14 atoms): 18 s on 4 vCPUs (AMD EPYC).", "The learned potential PET-OMat, screening and relaxations of candidate slabs, 3 runs (at most 128 atoms): from 3.1 min (1 face) to 7.8 min (8 faces) on 16 vCPUs (AMD EPYC), summing to 18 min.", "r²SCAN relaxation in a fixed cell, 2 runs (84 atoms, cell with vacuum): 2.1 min (4 k-points, 5 steps) and 2.2 min (6 k-points, 6 steps) on 4 vCPUs (Intel Xeon 6975P-C).", "r²SCAN single point, 5 runs: from 8 s (14 atoms, 80 k-points) to 78 s (84 atoms, 8 k-points, cell with vacuum) on 4 vCPUs (AMD EPYC), summing to 2.8 min.", "r²SCAN relaxation in a fixed cell, 4 runs (cell with vacuum): from 39 s (112 atoms, 6 k-points, 4 steps) to 2.4 min (168 atoms, 4 k-points, 9 steps) on 16 vCPUs (AMD EPYC), summing to 5.1 min.", "r²SCAN single point, 8 runs (cell with vacuum): from 20 s (84 atoms, 4 k-points) to 3.8 min (84 atoms, 54 k-points) on 16 vCPUs (AMD EPYC), summing to 8.3 min.", "r²SCAN single point, 2 runs: 21 s (28 atoms, 40 k-points) and 2.2 min (14 atoms, 1,350 k-points) on 4 vCPUs (AMD EPYC).", "r²SCAN single point with band energies, 3 runs (cell with vacuum): from 87 s (112 atoms, 8 k-points, bands at 14 k-points) to 3.3 min (168 atoms, 4 k-points, bands at 14 k-points) on 16 vCPUs (AMD EPYC), summing to 6.7 min.", "r²SCAN single point with band energies, 2 runs (14 atoms, bands at 1 k-point): 4 s (3×3×3 k-mesh) and 5 s (4×4×4 k-mesh) on 4 vCPUs (AMD EPYC).", "HSE06 single point, 3 runs: from 6 s (14 atoms, 3×3×3 k-mesh) to 2.4 min (84 atoms, 4 k-points, cell with vacuum) on 16 vCPUs (AMD EPYC), summing to 4.3 min.", "Together these used 12 vCPU-hours.", "These runs were for 4 cuts of its faces together."]}}